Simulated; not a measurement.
{"material": "amorphous Si₅₇C₃₁N₁₂ at 2.736 g/cm³", "nominal_atomic_percent": {"C": 31.0, "N": 12.0, "Si": 57.0}, "how_its_cells_were_made": "Learned potentials (NEPs) cooled 6 melts of about 100 atoms (starting temperature 3800 to 4200 K) at 8.3 to 130 K/ps, at the stated density. Of several coolings of each, the amorphous one of lowest energy was annealed by the learned potential PET-MAD. The amorphous ones were 2 from NEP89 and 4 from the NEP fitted to PBEsol. VASP, in r²SCAN+rVV10 without spin, then relaxed each glass's atoms at 0 K. Springs hindered gas molecules from forming while it was hot. The density is an input. So fast a quench leaves far more dangling bonds than a real film has, and the composition may really crystallise or unmix.", "cell": "Number 1 of 6. One cell's values scatter about the glass's.", "atoms_in_the_cell": {"C": 31, "N": 12, "Si": 57}, "structure": {"method": "A learned potential's quench, last relaxed in r²SCAN+rVV10 by our DFT code.", "cubic_cell_side_angstrom": 10.913, "positions_angstrom": {"C": [[0.97, 0.98, 0.11], [10.79, 7.1, 6.61], [10.91, 3.94, 0.85], [0.47, 4.32, 6.36], [7.59, 8.28, 3.56], [2.44, 2.46, 5.55], [1.29, 5.56, 9.09], [2.16, 0.7, 8.21], [0.07, 6.95, 0.82], [4.95, 8.17, 7.53], [3.86, 7.75, 10.48], [0.88, 5.6, 3.54], [7.99, 2.11, 2.55], [4.9, 0.78, 7.79], [0.84, 9.97, 6.02], [1.09, 8.73, 9.09], [9.79, 9.75, 0.75], [2.91, 3.06, 10.07], [2.61, 5.37, 1.09], [3.83, 4.65, 3.87], [6.79, 4.49, 3.56], [9.08, 9.64, 5.94], [10.07, 0.02, 8.6], [10.67, 8.32, 3.56], [10.81, 2.85, 8.93], [5.27, 6.74, 2.01], [7.59, 6.99, 6.16], [6.26, 1.74, 10.64], [7.91, 2.51, 7.93], [9.35, 5.7, 4.3], [7.13, 10.33, 8.38]], "N": [[10.22, 0.24, 3.63], [10.28, 1.59, 6.19], [10.5, 3.07, 3.91], [2.49, 7.81, 2.26], [6.18, 10.03, 5.52], [4.9, 3.77, 1.45], [5.11, 1.87, 4.19], [9.08, 1.6, 10.9], [8.7, 8.19, 8.52], [9.3, 5.28, 8.16], [2.34, 2.94, 2.31], [3.61, 10.85, 5.48]], "Si": [[9.87, 1.8, 2.91], [10.62, 8.57, 5.52], [5.29, 7.6, 9.41], [6.74, 2.64, 4.01], [3.59, 2.78, 4.07], [3.29, 7.68, 6.6], [3.64, 6.95, 1.18], [6.6, 1.23, 8.71], [10.24, 4.6, 3.0], [7.34, 8.81, 9.53], [7.86, 9.52, 0.77], [9.05, 7.28, 3.24], [6.38, 8.19, 2.23], [3.75, 5.52, 5.56], [6.03, 6.73, 7.01], [2.79, 9.41, 2.82], [0.0, 5.74, 5.29], [10.16, 0.32, 10.53], [8.82, 9.8, 7.81], [4.8, 0.69, 0.28], [5.33, 4.47, 7.06], [4.96, 10.15, 2.3], [0.26, 8.6, 10.88], [10.89, 4.53, 8.12], [0.37, 2.77, 5.42], [7.75, 5.33, 5.04], [5.7, 10.01, 7.22], [2.3, 4.77, 2.83], [6.02, 5.17, 9.29], [9.71, 3.2, 10.48], [5.26, 5.07, 2.71], [8.16, 4.2, 8.96], [9.04, 6.86, 7.44], [3.26, 1.14, 6.71], [0.83, 10.29, 7.96], [0.88, 7.19, 2.55], [1.29, 7.2, 8.0], [7.52, 8.88, 5.2], [2.73, 4.34, 8.82], [1.55, 1.94, 9.51], [5.07, 0.07, 4.51], [9.03, 6.59, 0.96], [9.73, 1.74, 7.87], [6.17, 3.61, 0.28], [10.55, 9.85, 2.53], [0.98, 5.45, 0.14], [1.78, 10.33, 0.84], [3.71, 0.12, 9.15], [10.26, 0.06, 5.39], [7.88, 4.09, 2.02], [7.66, 1.14, 0.9], [3.29, 3.68, 0.82], [2.32, 4.07, 6.53], [0.74, 2.33, 1.46], [2.79, 9.05, 9.95], [2.48, 9.58, 5.22], [7.3, 3.28, 6.27]]}}, "density": {"method": "It's an input.", "g_per_cm3": 2.74}, "pressure": {"method": "The static pressure at that density, in r²SCAN+rVV10 by our DFT code.", "known_error": "It was within 1.5 GPa of VASP's in 19 films. It depends on the quench, and isn't a prediction of a deposited film's stress.", "gpa": -5.2}, "thermal_conductivity": {"method": "Calculated by the harmonic theory of Allen and Feldman, in r²SCAN+rVV10 without spin, by our plane-wave PAW DFT code. That relaxed the cell's atoms again at its volume, to 0.003 eV/Å, and found its force constants by perturbation theory, at 500 eV and the k-point (¼, ¼, ¼). They were interpolated to 4×4×4 wavevectors. The long-ranged forces of the Born charges are left out in this cell, where the filled and empty levels at that k-point, which may be a defect's, lie within 0.5 eV, and the levels there are smeared by 0.05 eV. A mode's diffusivity sums its couplings to the others by the heat flux, and we gave that sum's delta function a Gaussian's standard deviation of 1.5 meV, which is four spacings of the lower half of the modes. The modes have Bose–Einstein statistics, and the structure is frozen at every temperature. Anharmonicity, the long free paths of sound waves, any electrons' heat and a film's interfaces are left out.", "known_error": "It failed its check, and can read far too low. For 17 films of silicon nitride, silicon and carbon at room temperature, it gave a median 0.7 of the measured value, and 0.4 to 1.0 for eight in ten. It told them apart no better than one constant does. Hydrogenated silicon came out at a third of the measured value, and a bulk diamond-like carbon at under a tenth. Three carbon films read 0.8 to 1.5 at room temperature, and 0.4 to 0.9 at 100 K.", "cautions": ["Some of these results are doubtful; see the notes after them."], "at_300_k_w_per_m_k": 1.05, "along_x_y_and_z_at_300_k_w_per_m_k": [0.999, 1.12, 1.04], "by_temperature_w_per_m_k": {"100 K": 0.45, "150 K": 0.698, "200 K": 0.866, "250 K": 0.978, "300 K": 1.05, "400 K": 1.15, "500 K": 1.2, "600 K": 1.22}, "notes_on_the_results": {"cautions": ["In this cell, halving or doubling the Gaussian changes the value at 100 K by 14%."]}}, "run_times": ["r²SCAN+rVV10 relaxation, perturbation theory and Allen–Feldman sums in our DFT code (100 atoms): 422 s on 16 vCPUs (AMD EPYC)."]}